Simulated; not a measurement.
{"material": "amorphous SiO₂/largely crystalline HfO₂ with an oxide layer of 50% Po and 50% Zr", "family": "dipole layers between amorphous silica and largely crystalline hafnia", "design": {"dopant": "Zr", "codopant": "Po", "share": 50}, "added_cations_1e14_per_cm2": {"Po": 3.63, "Zr": 3.63}, "method": "Learned potentials made this structure. NEP89 quenched the two films, and PET-MAD relaxed them, and then, with every mass set to 25 u, melted the middle of the stack at 5000 K, held it at 3200 K for 4.5 ps, cooled it to 1400 K in 9 ps and then to 100 K, and relaxed it. r²SCAN at 500 eV (PAW, Γ point, dipole correction) then relaxed it for up to 12 steps, towards 0.12 eV/Å. Atoms tagged 0 stayed where the potentials put them, and those tagged 2 moved as one body. The undoped stacks' and crystalline oxides' values were calculated beforehand in the DFT code, with the same PAW files. A threshold shift is the vacuum step of a blank, which is the same stack with a layer of HfO₂, less this stack's.", "check_against_measurements": "This method missed its check: for six elements, differences between mean shifts were 0.32 V off, where 0.25 was allowed and predicting no change gives 0.44. That supports a large change's direction, and not its size. The other quantities are unchecked. No measured shift was compared for Po. No measured shift was compared for Zr.", "limits": "There is no silicon channel, gate metal or fixed charge, and the layer was put at the interface by hand. The potentials have no explicit long-range electrostatics. PET-MAD's energies favour large dipoles more than r²SCAN's do, so it probably exaggerates differences between layers. The slab's free faces can set its gap. The melt's height is fixed by an assumed volume for each oxide, which the added thickness mostly repeats.", "note": "This is one small glass. Its step scatters from glass to glass by 0.6 to 1.2 V, depending on the layer, so only the mean of many is a prediction. A state's shares are as the DFT code divides it among the atoms, and another division would give other shares.", "zero_of_the_shifts": "The blank only adds HfO₂ to HfO₂, which should shift nothing, yet its vacuum step lies 0.26 ± 0.05 V from that of the stack with no layer, for an unknown cause. So the zero of these shifts is unsure by about that much, and those from the blank were mostly more negative than the measured ones.", "threshold_shift_of_all_cells_V": {"mean": -0.656, "standard_error": 0.065, "cells": 125, "mean_from_the_stack_with_no_layer": -0.385}, "r2SCAN": {"vacuum_step_hafnia_less_silica_eV": 0.977, "slab_gap_eV": 3.441, "highest_filled_state_shares": {"Si": 0.0, "O": 0.95, "Hf": 0.05, "Zr": 0.0, "Po": 0.0}, "lowest_empty_state_shares": {"Si": 0.01, "O": 0.47, "Hf": 0.06, "Zr": 0.09, "Po": 0.37}, "threshold_shift_V": -1.373, "largest_force_left_eV_per_angstrom": 0.395, "dopants": {"Po": {"effective_coordination_number": 3.69, "oxygen_bond_angstrom": 2.064, "share_of_its_oxygens_on_Si": 0.6, "share_of_its_oxygens_on_Hf": 0.33}, "Zr": {"effective_coordination_number": 6.11, "oxygen_bond_angstrom": 2.134, "share_of_its_oxygens_on_Si": 0.38, "share_of_its_oxygens_on_Hf": 0.62}}, "Si_O_Si_bridges": 37, "oxygens_on_one_Si": 22, "O_O_bonds": 0}, "structure_from_the_learned_potentials": {"cell_angstrom": [10.5, 10.5, 30.0], "elements": "Si O O Si Si Si Si O O Si Si O Si O O O O O O Si O O Si O O O O Si O Si O Si O O O O O O Si O O O Si O Si O Si Si O Si O Si Si O O Si O O O O O O O Si O Si O O O O O O O O O O Hf O O O O O O Hf Hf O Hf Hf Hf Hf O Hf O O Hf Hf Hf O O O O O O Hf Hf O O O O O O O Hf O O Hf O O O O O Hf O Hf O O O O O O O Hf O Hf O Hf Hf O O O Hf O Hf Hf O Zr O O Po O Po O O O Zr O Zr O Po O O O O Po O O Zr O", "tags": "111001111100101010001101100110101000101010111000011100101001101101110101111211211211111112111211211121221121112122111221211122121221121121112211111111111111111111111111", "positions_angstrom": [[2.847, 7.766, 15.241], [4.084, 4.269, 10.881], [3.297, 8.184, 11.495], [3.596, 3.694, 6.582], [5.059, 10.08, 8.402], [3.926, 4.491, 12.607], [9.649, 6.327, 15.678], [9.229, 0.684, 11.989], [3.713, 3.228, 15.327], [0.058, 8.576, 13.94], [6.963, 6.134, 8.169], [6.933, 4.547, 8.46], [9.559, 9.795, 11.173], [4.485, 0.013, 5.192], [8.066, 1.105, 14.991], [4.47, 0.942, 7.706], [0.996, 2.03, 11.561], [0.477, 1.61, 7.849], [4.698, 9.013, 7.254], [1.615, 8.083, 7.041], [6.655, 8.814, 16.529], [10.289, 5.88, 9.266], [4.222, 6.594, 6.535], [0.198, 4.561, 11.451], [8.025, 3.586, 10.78], [10.227, 4.294, 7.191], [6.672, 10.283, 8.568], [3.948, 9.65, 11.36], [2.45, 4.328, 13.231], [5.058, 1.201, 6.188], [8.14, 6.237, 16.18], [3.952, 9.093, 5.79], [10.127, 10.293, 9.728], [4.401, 7.62, 5.254], [2.312, 8.982, 5.832], [0.42, 6.954, 6.968], [0.058, 6.765, 16.927], [8.428, 6.353, 7.467], [4.255, 3.149, 9.642], [5.656, 6.439, 7.277], [10.365, 8.939, 12.34], [4.059, 3.789, 8.13], [2.529, 1.561, 11.588], [3.26, 2.021, 10.201], [7.238, 3.257, 9.409], [4.502, 2.638, 5.738], [7.608, 0.792, 7.669], [0.862, 3.185, 7.666], [8.03, 2.126, 8.541], [7.511, 7.559, 10.817], [9.67, 7.256, 14.298], [0.895, 5.022, 10.075], [9.959, 5.845, 7.707], [2.048, 3.235, 6.566], [8.149, 9.046, 10.876], [10.395, 0.1, 8.103], [6.875, 7.2, 9.362], [1.39, 3.783, 9.093], [3.802, 5.15, 5.934], [4.459, 9.704, 9.813], [2.586, 10.47, 11.517], [8.996, 0.065, 7.24], [0.745, 0.798, 13.787], [3.803, 1.802, 14.51], [0.916, 9.347, 7.842], [10.412, 1.607, 12.702], [5.779, 2.623, 9.77], [5.194, 3.879, 13.33], [6.688, 1.162, 6.353], [2.106, 6.043, 10.364], [2.917, 7.122, 7.45], [8.605, 6.508, 11.272], [3.359, 7.827, 21.222], [1.894, 4.525, 17.323], [5.06, 5.355, 16.946], [6.712, 0.264, 24.809], [6.468, 6.895, 16.994], [5.993, 6.302, 14.766], [8.641, 6.041, 23.168], [4.641, 7.304, 18.651], [6.576, 1.737, 20.078], [9.906, 4.0, 22.427], [0.589, 2.665, 15.541], [6.875, 10.186, 20.049], [0.365, 3.797, 18.516], [10.082, 9.603, 15.138], [2.763, 1.509, 19.271], [7.531, 2.908, 18.678], [0.167, 2.386, 21.524], [5.239, 5.841, 23.678], [5.088, 9.736, 18.929], [5.552, 2.31, 21.834], [9.163, 3.727, 17.466], [3.552, 9.432, 23.636], [5.798, 6.138, 19.966], [10.297, 5.929, 21.857], [7.578, 7.619, 22.462], [3.947, 2.486, 20.673], [8.878, 10.269, 20.217], [7.158, 9.327, 14.006], [6.624, 4.842, 24.652], [9.578, 2.838, 13.305], [0.344, 7.542, 22.932], [5.472, 9.883, 23.618], [3.221, 6.095, 17.694], [6.559, 8.357, 20.857], [7.385, 2.707, 22.719], [6.219, 6.049, 21.936], [10.224, 4.912, 15.076], [4.288, 1.76, 17.986], [1.963, 2.504, 22.553], [1.891, 7.078, 18.878], [2.716, 0.576, 22.381], [6.037, 7.912, 23.788], [3.407, 10.459, 20.625], [10.339, 7.349, 18.888], [6.67, 4.337, 19.622], [6.357, 0.296, 22.001], [4.597, 4.128, 22.655], [1.591, 8.292, 14.353], [3.485, 6.572, 24.18], [3.008, 4.242, 21.36], [9.448, 9.011, 17.923], [3.144, 8.698, 19.444], [8.52, 9.298, 23.08], [9.864, 0.832, 22.523], [2.076, 10.192, 18.304], [8.876, 2.428, 24.758], [7.275, 6.742, 18.732], [1.812, 5.667, 22.146], [4.432, 1.318, 23.205], [10.476, 0.181, 18.913], [4.187, 6.111, 12.508], [8.154, 0.957, 23.639], [3.884, 5.192, 19.813], [10.172, 9.314, 21.812], [8.278, 4.084, 23.853], [9.213, 7.495, 20.957], [1.07, 0.83, 20.556], [10.337, 5.455, 19.747], [2.435, 7.7, 22.936], [1.43, 9.631, 22.684], [5.754, 4.247, 15.297], [5.735, 7.866, 13.637], [1.161, 1.921, 18.034], [1.792, 4.313, 15.172], [7.121, 0.564, 17.834], [3.098, 8.082, 16.802], [8.863, 4.702, 12.328], [0.654, 8.89, 19.985], [4.054, 6.616, 10.525], [3.398, 1.927, 12.924], [1.585, 3.356, 20.123], [9.492, 2.508, 19.696], [8.422, 9.884, 16.367], [7.566, 4.001, 14.389], [8.828, 3.047, 15.553], [2.953, 0.74, 15.378], [5.16, 0.151, 17.127], [5.142, 9.933, 12.4], [6.861, 3.145, 16.684], [9.691, 0.864, 17.036], [2.748, 6.123, 15.414], [6.847, 0.706, 13.309], [5.379, 1.334, 14.652], [4.089, 8.399, 14.447], [0.963, 0.759, 15.813], [6.155, 7.464, 11.694]]}, "structure_after_r2SCAN": {"cell_angstrom": [10.5, 10.5, 30.0], "elements": "Si O O Si Si Si Si O O Si Si O Si O O O O O O Si O O Si O O O O Si O Si O Si O O O O O O Si O O O Si O Si O Si Si O Si O Si Si O O Si O O O O O O O Si O Si O O O O O O O O O O Hf O O O O O O Hf Hf O Hf Hf Hf Hf O Hf O O Hf Hf Hf O O O O O O Hf Hf O O O O O O O Hf O O Hf O O O O O Hf O Hf O O O O O O O Hf O Hf O Hf Hf O O O Hf O Hf Hf O Zr O O Po O Po O O O Zr O Zr O Po O O O O Po O O Zr O", "tags": "111001111100101010001101100110101000101010111000011100101001101101110101111211211211111112111211211121221121112122111221211122121221121121112211111111111111111111111111", "positions_angstrom": [[2.742, 7.746, 15.106], [4.023, 4.261, 10.758], [3.216, 8.184, 11.488], [3.596, 3.694, 6.582], [5.059, 10.08, 8.402], [3.872, 4.457, 12.447], [9.483, 6.261, 15.424], [9.129, 0.653, 11.901], [3.577, 3.187, 15.117], [-0.035, 8.562, 13.8], [6.963, 6.134, 8.169], [6.933, 4.547, 8.46], [9.486, 9.772, 11.094], [4.485, 0.013, 5.192], [7.914, 1.11, 14.696], [4.47, 0.942, 7.706], [0.872, 2.006, 11.367], [0.477, 1.61, 7.849], [4.698, 9.013, 7.254], [1.615, 8.083, 7.041], [6.427, 8.559, 15.804], [10.26, 5.875, 9.267], [4.222, 6.594, 6.535], [0.209, 4.619, 11.444], [7.988, 3.594, 10.772], [10.227, 4.294, 7.191], [6.672, 10.283, 8.568], [3.837, 9.653, 11.304], [2.387, 4.327, 13.044], [5.058, 1.201, 6.188], [7.982, 6.055, 15.899], [3.952, 9.093, 5.79], [10.108, 10.299, 9.693], [4.401, 7.62, 5.254], [2.312, 8.982, 5.832], [0.42, 6.954, 6.968], [-0.123, 6.672, 16.677], [8.428, 6.353, 7.467], [4.242, 3.116, 9.603], [5.656, 6.439, 7.277], [10.32, 8.902, 12.199], [4.059, 3.789, 8.13], [2.4, 1.528, 11.404], [3.219, 1.976, 10.066], [7.223, 3.252, 9.407], [4.502, 2.638, 5.738], [7.608, 0.792, 7.669], [0.862, 3.185, 7.666], [8.03, 2.126, 8.541], [7.418, 7.578, 10.835], [9.469, 7.303, 14.132], [0.901, 5.042, 10.065], [9.959, 5.845, 7.707], [2.048, 3.235, 6.566], [8.092, 9.045, 10.742], [10.395, 0.1, 8.103], [6.781, 7.153, 9.388], [1.39, 3.783, 9.093], [3.802, 5.15, 5.934], [4.432, 9.619, 9.774], [2.443, 10.44, 11.304], [8.996, 0.065, 7.24], [0.715, 0.776, 13.629], [3.689, 1.769, 14.296], [0.916, 9.347, 7.842], [10.353, 1.567, 12.569], [5.767, 2.591, 9.748], [5.114, 3.746, 13.122], [6.688, 1.162, 6.353], [2.111, 6.086, 10.253], [2.917, 7.122, 7.45], [8.48, 6.51, 11.295], [3.129, 7.811, 20.818], [1.765, 4.451, 17.08], [4.967, 5.21, 16.728], [6.513, 0.23, 24.437], [6.318, 6.758, 16.702], [5.852, 6.163, 14.553], [8.443, 6.006, 22.797], [4.532, 7.226, 18.324], [6.332, 1.68, 19.654], [9.707, 3.966, 22.056], [0.517, 2.656, 15.317], [6.622, 10.117, 19.666], [0.174, 3.853, 18.209], [10.023, 9.62, 14.964], [2.51, 1.506, 18.913], [7.377, 2.91, 18.417], [-0.036, 2.353, 21.186], [5.04, 5.807, 23.307], [4.797, 9.64, 18.585], [5.352, 2.275, 21.464], [8.994, 3.769, 17.163], [3.353, 9.398, 23.265], [5.676, 6.152, 19.648], [10.094, 5.893, 21.511], [7.379, 7.585, 22.091], [3.72, 2.417, 20.319], [8.614, 10.217, 19.868], [7.225, 9.472, 13.644], [6.425, 4.808, 24.281], [9.517, 2.797, 13.16], [0.145, 7.507, 22.561], [5.273, 9.849, 23.247], [3.112, 5.962, 17.543], [6.334, 8.282, 20.481], [7.187, 2.673, 22.347], [6.05, 6.0, 21.591], [10.116, 4.915, 14.724], [4.021, 1.613, 17.601], [1.765, 2.47, 22.182], [1.675, 6.991, 18.546], [2.517, 0.541, 22.009], [5.838, 7.877, 23.417], [3.088, 10.423, 20.188], [10.074, 7.362, 18.58], [6.569, 4.347, 19.35], [6.158, 0.262, 21.63], [4.399, 4.093, 22.284], [1.474, 8.198, 14.203], [3.286, 6.538, 23.809], [2.798, 4.193, 21.039], [9.194, 8.996, 17.543], [2.844, 8.665, 19.033], [8.321, 9.264, 22.708], [9.665, 0.798, 22.152], [1.684, 10.216, 17.759], [8.678, 2.394, 24.386], [7.196, 6.762, 18.421], [1.614, 5.632, 21.774], [4.233, 1.284, 22.833], [10.159, 0.22, 18.568], [4.162, 6.064, 12.4], [7.955, 0.922, 23.268], [3.728, 5.126, 19.475], [9.974, 9.286, 21.461], [8.079, 4.049, 23.482], [9.02, 7.486, 20.6], [0.822, 0.815, 20.163], [10.109, 5.444, 19.426], [2.236, 7.665, 22.565], [1.232, 9.596, 22.313], [5.662, 4.098, 15.086], [5.766, 7.937, 13.743], [0.903, 1.941, 17.699], [1.686, 4.29, 14.95], [6.864, 0.234, 17.444], [2.996, 8.164, 16.642], [8.862, 4.699, 12.316], [0.453, 8.898, 19.592], [4.004, 6.678, 10.514], [3.255, 1.902, 12.731], [1.377, 3.336, 19.782], [9.291, 2.449, 19.349], [8.191, 9.857, 15.962], [7.478, 3.888, 14.158], [8.771, 2.925, 15.333], [2.878, 0.672, 15.157], [4.862, -0.018, 16.775], [4.988, 10.078, 12.329], [6.722, 2.991, 16.466], [9.398, 0.92, 16.692], [2.656, 6.113, 15.3], [6.727, 0.812, 13.037], [5.282, 1.346, 14.446], [3.983, 8.358, 14.282], [0.903, 0.728, 15.732], [6.084, 7.603, 11.736]]}, "run_times": ["melt and quench of 2 cells with the learned potential PET-MAD, 64 runs (168 atoms): 2,238 to 5,325 s each on 4 vCPUs (AMD EPYC, Intel Xeon).", "r²SCAN relaxation, 127 runs (168 atoms): 553 to 5,381 s each on 16 vCPUs (AMD EPYC, Intel Xeon).", "HSE06 single point, 4 runs (168 atoms): 785 to 1,457 s each on 16 vCPUs (AMD EPYC, Intel Xeon)."]}